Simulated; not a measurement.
{"formula": "Tl4Y3NpS8", "space_group": "R-3m", "property": "refractive index and optical absorption", "method": {"name": "r²SCAN+rVV10 by independent particles, moved to HSE06's gap, without excitons, local fields, phonons or spin–orbit coupling", "program": "dft", "known_error": "We have no test on magnets, and in our tests on 54 other crystals with direct gaps over 1.2 eV, it missed the refractive index measured below the gap by 3% on average."}, "notes": ["In a magnet one shift for all transitions is crude, and those within an ion's own shell, which colour many such crystals, are missing. With Tl and Np, spin–orbit coupling could lower the edge by anything from almost nothing to about 1.2 eV, and no value from this spectrum is corrected for that. If p, d or f levels of Tl and Np form a band edge, spin–orbit coupling mixes them, which can brighten a weak or forbidden transition, though not one that parity forbids, and can shrink the spread between polarisations. r²SCAN+rVV10 misplaces the f levels of Np, so the transitions from or to them are unreliable.", "Spin–orbit coupling, which is left out, splits a partly filled f shell, and may change the gap and this spectrum markedly.", "The onsets share the error of HSE06's gap. We have no test on such magnets, and in our tests on four magnetic dioxides of actinides HSE06 missed the measured gap by 0.3 eV on average.", "The remaining notes are on the crystal's structure and ground state.", "A partly filled 5f shell has several states in r²SCAN, and a calculation can end in one that is up to 0.1 eV per atom above the lowest, with another gap and another ranking of the magnetic orders.", "The ground state's moments on neptunium are the spins alone, without the orbital moments that spin–orbit coupling brings. The real moments on neptunium, and their order, may be quite different, or they may vanish.", "r²SCAN puts the filled 5f levels of neptunium too high and the empty ones too low, so the real gap may be much wider than r²SCAN's.", "With spin–orbit coupling a gap in r²SCAN+rVV10 is usually too narrow, so it needn't be nearer the real one than the gap without.", "r²SCAN+rVV10 can choose the wrong magnetic order, or give one to a crystal that really has none."], "caution": "Some of these results are doubtful; see the notes after them.", "structure": {"cell": {"a": 8.053, "c": 22.311}, "sites": [["Tl", "3a", 0, 0, 0], ["Tl", "9e", 0.5, 0, 0], ["Y", "9d", 0.5, 0, 0.5], ["Np", "3b", 0, 0, 0.5], ["S", "6c", 0, 0, 0.2332], ["S", "18h", 0.164, 0.836, 0.0996]], "relaxed_in": "r²SCAN+rVV10", "starting_structure": "a calculated one from the Alexandria database"}, "values": {"refractive_index_at_long_wavelengths": 2.57, "electronic_permittivity": 6.6, "refractive_index_at_589_nm": 2.82, "refractive_index_at_589_nm_by_polarisation": {"across c": 2.86, "along c": 2.74}, "birefringence_at_long_wavelengths": 0.007, "birefringence_at_589_nm": 0.16, "abbe_number": null, "onset_of_direct_absorption_at_1_per_μm_eV": 2.26, "onset_above_band_gap_eV": 0.19, "onset_of_direct_absorption_at_10_per_μm_eV": 2.9, "direct_absorption_at_589_nm_per_μm": 0.022, "efficiency_of_an_ideal_solar_cell_0.5_μm_thick_by_direct_absorption_percent": 16.2}, "ground_state": {"method": "r²SCAN+rVV10", "program": "dft", "energy_above_hull_meV_per_atom": 4, "magnetic_order": "antiferromagnetic"}, "notes_on_the_results": {"notes": ["Every transition is moved up by 0.84 eV, which makes the least direct gap 2.08 eV, as in HSE06. That is also its band gap, to within 0.02 eV. The calculated cell, of 32 atoms, is nearly 8 copies of a smaller one, whose bands it folds together, so the least direct gap here may be an indirect gap of that smaller cell.", "The transition across r²SCAN+rVV10's least direct gap is forbidden or nearly so: its Kane energy 2|p|²/m is under 0.01 eV. The first transition at that point whose mean Kane energy is 1 eV or more lies 2.65 eV higher.", "Some polarisation reaches 1 per μm at 2.22 eV, and at 2.56 eV all of them do, a spread of 0.33 eV. By axis, it is first reached at 2.24 eV across c and 2.56 eV along c.", "Up to 9 eV, the mean ε₂, smoothed by 0.1 eV, has peaks of 1.9 at 2.9 eV and 15 at 5.2 eV.", "Light of 589 nm lies above the direct gap, so the index there is the real part of a complex one, which we haven't tested and which can change fast with the wavelength. The mean index rises by 0.1884 from 656 to 486 nm, for an Abbe number of 9.7, which doesn't count, since the crystal absorbs at or near those wavelengths.", "Sunlight (AM1.5G) offers 13.2 mA/cm² above the band gap of 2.07 eV, of which a film 500 nm thick on a mirror, with no reflection at its front, absorbs 10.0. With only the radiative loss of a perfect absorber with that gap, a film's efficiency would be 16.2%.", "The order of its spins splits polarisations that the given structure makes alike, so the spread of the onsets is unsure, and the birefringence may owe something to that order.", "The remaining notes are on the crystal's structure and ground state.", "The ground state's band edges weren't searched for again with spin–orbit coupling, so its gap with that may be too wide."]}, "run_times": {"this_property": ["HSE06 single point with band energies, 2 runs (32 atoms, 15 k-points, bands at 5 k-points, spin-polarised): 11 to 24 min each on 32 vCPUs.", "PBEsol+U single point, 2 runs (32 atoms, 4 k-points, spin-polarised): 32 to 59 s each on 4 vCPUs (Intel Xeon).", "PBEsol+U search for the lowest filling of the orbitals (32 atoms, 4 k-points, spin-polarised, light settings): 98 s on 4 vCPUs (Intel Xeon).", "r²SCAN+rVV10 single point with independent-particle optics, 2 runs (32 atoms, 64 k-points, spin-polarised): 4.1 min (1 k-point for the optics, 102 empty bands) and 75 min (204 empty bands, k·p interpolation between the k-points) on 16 vCPUs (Intel Xeon).", "Together these used 40 vCPU-hours."]}}